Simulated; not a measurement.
{"formula": "CaHfTi2O7", "space_group": "P-1", "property": "point defect", "of": {"defect": "Hf vacancy", "site": ["Hf", "2i", 0.2544, 0.9989, 0.4756]}, "method": {"name": "r²SCAN supercell at one k-point, searched from several starting structures in PBEsol, relaxed in VASP, given its energies by single points in our DFT code, corrected for its size, and set against HSE06's band edges", "program": "VASP 6.6.1 for the supercells' structures, with our DFT code for their energies, our DFT code for the band edges and the permittivity, our DFT code for the search for higher spins, and pydefect 0.10.1 for the correction", "known_error": "This sort of defect wasn't checked systematically, but donors' levels deeper than 0.1 eV were 0.4 eV from measured ones on average, and anion vacancies' 0.6 eV; formation energies were 0.5 eV off for Schottky and Frenkel pairs, nearly all in halides, and a like calculation of neutral oxygen vacancies was 0.8 eV off. All those tests but the oxygen vacancies' had VASP's energies for the supercells, and not our DFT code's. For those energies the cells weren't relaxed again in our DFT code, which would usually change the energies only slightly. A capture's relaxation and emission peak are more sensitive to that."}, "notes": ["The remaining notes are on the crystal's structure and ground state.", "In a wide-gap oxide of Ti, V, Nb, Ta, Mo or W, the gap in r²SCAN is typically 0 to 15% below the measured edge of absorption, by our tests."], "caution": "Some of these results are doubtful; see the notes after them.", "structure": {"cell": {"a": 7.188, "b": 7.216, "c": 11.335, "alpha": 81.03, "beta": 80.87, "gamma": 60.64}, "sites": [["Ca", "2i", 0.0002, 0.2451, 0.0095], ["Ca", "2i", 0.2527, 0.4995, 0.4998], ["Hf", "2i", 0.2544, 0.9989, 0.4756], ["Hf", "2i", 0.4993, 0.7551, 0.9739], ["Ti", "2i", 0.0838, 0.4774, 0.2531], ["Ti", "2i", 0.1272, 0.8768, 0.2454], ["Ti", "2i", 0.3589, 0.6341, 0.7475], ["Ti", "2i", 0.374, 0.1287, 0.7515], ["O", "2i", 0.0381, 0.882, 0.4178], ["O", "2i", 0.0666, 0.2226, 0.7858], ["O", "2i", 0.0775, 0.838, 0.7825], ["O", "2i", 0.1111, 0.3256, 0.4015], ["O", "2i", 0.1655, 0.3927, 0.1032], ["O", "2i", 0.2111, 0.8764, 0.0706], ["O", "2i", 0.2444, 0.4458, 0.7219], ["O", "2i", 0.2991, 0.5553, 0.2784], ["O", "2i", 0.3397, 0.9248, 0.2933], ["O", "2i", 0.3774, 0.1166, 0.5823], ["O", "2i", 0.3798, 0.705, 0.5734], ["O", "2i", 0.3808, 0.1247, 0.9207], ["O", "2i", 0.3841, 0.5344, 0.9163], ["O", "2i", 0.4438, 0.8353, 0.792]], "relaxed_in": "r²SCAN", "starting_structure": "a guess, made by putting other elements into another crystal's structure, and relaxing or resizing it with learned potentials"}, "values": {"host_band_gap_eV": 4.63, "stable_charges": null, "transition_levels": [{"charges": "+4/+2", "above_valence_band_eV": null, "below_conduction_band_eV": null}, {"charges": "+2/+1", "above_valence_band_eV": null, "below_conduction_band_eV": null}, {"charges": "+1/0", "above_valence_band_eV": 1.45, "below_conduction_band_eV": 3.18}, {"charges": "0/-4", "above_valence_band_eV": 2.01, "below_conduction_band_eV": 2.62}], "formation_energy_with_fermi_level_at_valence_band_top_eV": {"+4": 0.09, "+3": 1.39, "+2": null, "+1": 3.52, "0": 4.97, "-1": 7.34, "-2": 9.54, "-4": null}, "formation_energy_with_fermi_level_in_mid_gap_eV": null, "growth_for_these_energies": {"favours_the_defect": "most", "chemical_potentials_from_elements_at_0_K_eV": {"Hf": -9.25}, "in_equilibrium_with": ["O₂ gas at 1000 K and 1 bar", "solid CaTi₂O₅ (structure by analogy)"]}, "opposite_growth": {"chemical_potentials_from_elements_at_0_K_eV": {"Hf": -2.75}, "in_equilibrium_with": ["solid HfO₂ from the Materials Project", "solid Ti₂O₃ from the Materials Project", "solid CaTiO₃ from the Materials Project"], "adds_to_formation_energy_eV": 6.5}, "unpaired_electrons": {"+4": 2, "+2": 0, "+1": 1, "0": 2, "-4": null}, "capture_of_a_carrier": {"charge_before": -1, "captures": "hole", "zero_phonon_line_eV": 2.37, "relaxation_energy_eV": null, "mean_phonon_energy_meV": null, "huang_rhys_factor": null, "classical_barrier_to_nonradiative_capture_eV": null, "emission_peak_if_radiative_eV": null, "emission_width_at_300_K_eV": null}}, "ground_state": {"method": "r²SCAN", "program": "our DFT code", "energy_above_hull_meV_per_atom": 0, "magnetic_order": "none"}, "notes_on_the_results": {"notes": ["Charges from +4 to −4 were calculated, in a supercell of 132 atoms whose images lie 12.4 Å apart. There, at one mean-value k-point, away from Γ, VASP relaxed 90 defect structures with PBEsol, and then, with r²SCAN, the best at each charge that the defect held. A relaxation stops, often at its first step in the second functional, once it is predicted to gain under 4 meV more in the first or 8 meV in the second, and that gain is counted. One that runs out of steps may have up to 50 meV left. The size correction (after Kumagai and Oba) uses a static permittivity of 37 to 56 by axis. Of two sites it is on the one that is lowest at a charge of −4, by 0.05 eV in PBEsol. Its other charges were started only there, and on another site its levels may differ.", "Aligned by the mean electrostatic potential, HSE06's valence-band top lies 0.68 eV below r²SCAN's, and its conduction-band bottom 0.56 eV above r²SCAN's, whose gap is 3.39 eV with the supercell's settings. These values leave out spin–orbit coupling, which hardly changes the ground state's gap. Unless it is said below, a deep level stays put while those edges move, so its depth changes by that edge's shift.", "The formation energies and levels are from single points in our DFT code with r²SCAN, at the same k-point, on the structures that VASP relaxed: the perfect cell's and the defect's at charges of +4, +3, +2, +1, 0, −1, −2, −3 and −4, and also as the trapped hole distorts it. The elements' energies are our DFT code's too, as the chemical potentials are. The structures, the spins, the orbitals that decide which states count and the relaxation that follows a capture are VASP's. So are r²SCAN's own gap and band edges above, and the energy by which the perfect crystal traps a carrier, which therefore compares only roughly with the energies here.", "The level (0/−4) takes more than one electron at once (negative U), and there the charge −1 lies 0.35 eV higher, −2 lies 0.54 eV higher and −3 lies 0.64 eV higher with its hole self-trapped (and its self-interaction taken out).", "At a charge of −4, its 7 nearest O (at first 2.06 to 2.36 Å away) move about 0.25 Å outwards. At a charge of 0, with two unpaired electrons and 90% of the atoms' spin on two O, one O atom nearby moves 1.6 Å towards the site, and then has 1 O at 1.23 Å. At a charge of +1, with one unpaired electron and 74% of the atoms' spin on two O, one O atom nearby moves 2.0 Å, into the empty site, and then has 2 O at 1.33 to 1.41 Å. At a charge of +4, with two unpaired electrons and 81% of the atoms' spin on four O, one O atom nearby moves 1.5 Å, and then has 2 O at 1.34 to 1.39 Å, while one other O atom moves 1.2 Å, and 5 atoms have between them formed 3 O–O bonds of 1.34 to 1.39 Å.", "At a charge of +2 it or the atoms near it can rearrange, but the best such structure that was found misses being stable by 0.32 eV where it comes nearest: one O atom nearby moves 2.1 Å, into the empty site, and then has 2 O at 1.41 to 1.44 Å, while one other O atom moves 1.2 Å, and 4 atoms have between them formed 3 O–O bonds of 1.41 to 1.50 Å.", "Where a closed shell's last filled and first empty orbitals lay close in energy and were at least partly localised, our DFT code relaxed it in r²SCAN both without spin and as a triplet. For the charge of +4, where they lay 0.39 eV apart, the triplet was then relaxed in VASP too, and there it lies 0.56 eV lower than the closed shell, and so takes its place. No state with opposed spins and no net moment was sought.", "At a charge of −1 the defect can capture a hole from the valence-band top, which frees 2.37 eV. The energy that the atoms then give to phonons is uncertain, since before they move the captured carrier may lie partly in a band, so it isn't given, and nor is what follows from it. Any error in HSE06's gap passes into these energies. This capture is at the level (0/−1), 2.37 eV above the valence-band top and 2.26 eV below the conduction-band bottom. That isn't among the levels above, since the state at a charge of −1 misses being stable by 0.35 eV where it comes nearest. In that state, with one unpaired electron and 68% of the atoms' spin on one O, one O atom nearby moves 1.6 Å towards the site, and then has 1 O at 1.35 Å. The hole is taken from its band's edge, though by this method it first traps itself in this crystal, by 0.81 eV, which would lower the zero-phonon line by as much.", "At a charge of +1 at least one starting structure didn't settle, or rearranged the whole cell, and is left out. At a charge of −2 or above, the vacancy's holes can bond the anions around it in many ways. So further starting structures brought those anions together, or moved one towards the empty site. The most promising new structures, if any, were also relaxed in r²SCAN, and count where it finds them clearly lower. A still lower one isn't ruled out.", "The closed shell at a charge of +2 came out unstable beside a stable open one, from whose structure it wasn't started. So a lower form or spin of it may have been missed, and its energy and levels aren't settled. With the Fermi level at the valence-band top, Ti on Hf's site and a distant vacancy of Ti together cost 3.7 eV less by VASP, so there this vacancy may turn into such a pair.", "These numbers aren't settled, and are only for information. The charges that came out stable are +4, +1, 0 and −4. With the Fermi level at the valence-band top, the formation energy came out at 2.70 eV at a charge of +2. Counted from the valence-band top, the runs put the level (+4/+1) at 1.15 eV.", "O₂ is taken as no richer than at 1000 K and 1 bar, and all else is at 0 K. With the Fermi level near enough to the conduction-band bottom its energy is below zero, so it would form until it had pushed the Fermi level back.", "Each charge's spin was chosen at a k-point that splits degenerate levels, and in PBEsol unless another came close there or a triplet was run as above, so a higher one may be the true one. Only the nearest neighbours are listed, so longer bonds may be left out. In such a compound of Ti, HSE06's gap may be too wide as well as too narrow, and the levels' depths err with it. The edges' error also passes into the formation energies of charged states, and of those with a shallow or localised carrier.", "Separate calculations, on this crystal or similar ones, suggest that, at a charge of −2, −3 or −4, the vacancy may have a lower structure than this search found, in which an atom of another element has left its own site for the empty one. So the values that this is estimated to change most aren't given, and others may be off by some tenths of an eV. The other values and notes are for the structures that were found, which may persist behind a barrier that wasn't calculated."]}, "run_times": {"this_property": ["Our DFT code, r²SCAN single point (44 atoms, 24 k-points): 7 s on 16 vCPUs (AMD EPYC).", "Our DFT code, HSE06 single point with band energies (44 atoms, 12 k-points, bands at 5 k-points): 4.2 min on 16 vCPUs (AMD EPYC).", "Our DFT code, r²SCAN single point with band energies (44 atoms, 48 k-points, bands at 4 k-points): 13 s on 16 vCPUs (AMD EPYC).", "Our DFT code, r²SCAN DFPT Γ-point phonons, permittivity and Born charges with their ground state (44 atoms, 24 k-points, further k-points of its own for the field's response): 12 min on 16 vCPUs (Intel Xeon).", "pydefect, finite-size charge corrections, 97 runs: 2 to 4 s each on 4 vCPUs, summing to 3.7 min.", "Our DFT code, r²SCAN relaxation of a supercell's atoms, to compare its spins (131 atoms, 1 k-point, 4 steps): 4.6 min on 4 vCPUs (Intel Xeon).", "Our DFT code, r²SCAN relaxation of a supercell's atoms, to compare its spins (131 atoms, 1 k-point, spin-polarised, 6 steps): 4.1 min on 16 vCPUs (Intel Xeon).", "Our DFT code, r²SCAN single point, 11 runs (1 k-point): from 65 s (131 atoms, charged cell) to 4.6 min (131 atoms, spin-polarised, charged cell) on 4 vCPUs (Intel Xeon), summing to 22 min.", "Our DFT code, r²SCAN single point with band energies (44 atoms, 48 k-points, bands at 13 k-points): 6.5 min on 4 vCPUs (Intel Xeon).", "Its runs, timed or not, include those on the perfect crystal, and any on an element, but not those behind its hull of competing phases."]}}